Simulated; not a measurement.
{"material": "amorphous SiO₂/largely crystalline HfO₂ with an oxide layer of W, at 3.6×10¹⁴ cations/cm²", "family": "thinner and thicker dipole layers between amorphous silica and largely crystalline hafnia", "design": {"dopant": "W", "codopant": null, "share": 50, "cations": 4}, "added_cations_1e14_per_cm2": {"W": 3.63}, "method": "Learned potentials made this structure. NEP89 quenched the two films, and PET-MAD relaxed them, and then, with every mass set to 25 u, melted the middle of the stack at 5000 K, held it at 3200 K for 4.5 ps, cooled it to 1400 K in 9 ps and then to 100 K, and relaxed it. r²SCAN at 500 eV (PAW, Γ point, dipole correction) then relaxed it for up to 12 steps, towards 0.12 eV/Å. Atoms tagged 0 stayed where the potentials put them, and those tagged 2 moved as one body. The undoped stacks' and crystalline oxides' values were calculated beforehand in the DFT code, with the same PAW files. A threshold shift is the vacuum step of a blank, which is the same stack with a layer of HfO₂, less this stack's. The blank's layer has as many cations as this one. What HSE06 adds to the blank is taken from a blank with eight. No cell was tested for whether bonds still join the silica to the hafnia.", "check_against_measurements": "At this dose the method failed its check. With La, Al and Y, mean shifts from the blank were 0.165 V off, where predicting no shift gives 0.166, though the three came out in the measured order. From the stack with no layer, which wasn't the check's zero, they were 0.05 V off. The measured values were interpolated or scaled from other doses, and the other elements and quantities are unchecked at this one. No measured shift was compared for W.", "limits": "There is no silicon channel, gate metal or fixed charge, and the layer was put at the interface by hand. The potentials have no explicit long-range electrostatics. PET-MAD's energies favour large dipoles more than r²SCAN's do, so it probably exaggerates differences between layers. The slab's free faces can set its gap. The melt's height is fixed by an assumed volume for each oxide, which the added thickness mostly repeats.", "note": "This is one small glass. Its step scatters from glass to glass by 0.6 to 1.2 V, depending on the layer, so only the mean of many is a prediction. A state's shares are as the DFT code divides it among the atoms, and another division would give other shares.", "zero_of_the_shifts": "The blank only adds HfO₂ to HfO₂, which should shift nothing, yet its vacuum step lies 0.21 ± 0.05 V from that of the stack with no layer, for an unknown cause. So the zero of these shifts is unsure by about that much, and those from the blank were mostly more negative than the measured ones. This layer's mean shift is negative from the blank and positive from the stack with no layer, so the calculation doesn't show which way it moves a threshold.", "threshold_shift_of_all_cells_V": {"mean": -0.189, "standard_error": 0.075, "cells": 126, "mean_from_the_stack_with_no_layer": 0.023}, "r2SCAN": {"vacuum_step_hafnia_less_silica_eV": -2.229, "slab_gap_eV": 3.182, "highest_filled_state_shares": {"O": 0.96, "Si": 0.04, "Hf": 0.0, "W": 0.0}, "lowest_empty_state_shares": {"O": 0.38, "Si": 0.0, "Hf": 0.09, "W": 0.53}, "threshold_shift_V": 0.149, "largest_force_left_eV_per_angstrom": 0.109, "dopants": {"W": {"effective_coordination_number": 4.18, "oxygen_bond_angstrom": 1.807, "share_of_its_oxygens_on_Si": 0.11, "share_of_its_oxygens_on_Hf": 0.72}}, "Si_O_Si_bridges": 43, "oxygens_on_one_Si": 10, "O_O_bonds": 0}, "structure_from_the_learned_potentials": {"cell_angstrom": [10.5, 10.5, 29.0], "elements": "O O O O O Si O Si O O O O Si O Si O Si O Si O O O O Si O Si Si Si O Si O O O Si O Si Si O Si Si O O Si O O Si O Si O O O O O O O Si Si O O O O Si O O O O O O Si O O Si O Hf O O O O Hf Hf O O Hf O O Hf O O Hf O Hf O O O O O Hf O Hf O O O O O O O Hf O O O Hf Hf Hf O O Hf O Hf Hf O O O Hf Hf Hf O O O O O O Hf Hf Hf O O Hf O O O O O O Hf O O O O W O O O W W O O O O O W", "tags": "0001011101010110011000000001011011100000001011011100110001011111101111011222212112112211212122221211222212212112211212122211112221121112111112121111111111111111", "positions_angstrom": [[1.98, 3.914, 8.061], [7.871, 2.614, 8.179], [5.545, 5.747, 6.683], [5.369, 8.428, 10.5], [4.013, 0.08, 6.103], [1.59, 1.405, 12.075], [3.36, 4.161, 10.715], [1.909, 4.335, 11.413], [9.98, 6.447, 5.301], [9.143, 2.15, 13.721], [4.756, 4.007, 8.45], [5.837, 0.498, 11.573], [0.583, 4.335, 8.79], [7.358, 9.82, 9.794], [5.461, 7.206, 11.48], [0.914, 9.46, 9.04], [7.845, 2.907, 6.564], [1.308, 2.996, 12.101], [2.088, 10.455, 9.617], [8.814, 4.104, 6.042], [8.344, 1.584, 5.728], [6.611, 7.559, 8.36], [1.002, 4.284, 5.647], [5.262, 9.753, 6.719], [1.362, 9.98, 6.526], [8.335, 0.04, 6.251], [10.143, 5.045, 6.141], [9.462, 0.578, 13.422], [5.351, 8.254, 6.095], [5.358, 1.616, 15.966], [0.527, 0.513, 12.948], [2.798, 0.661, 8.354], [7.261, 4.749, 12.748], [7.428, 0.352, 11.083], [3.204, 1.166, 12.385], [9.176, 7.733, 5.939], [5.084, 4.227, 6.881], [10.095, 8.07, 7.236], [2.203, 3.553, 6.473], [0.196, 9.522, 7.592], [6.27, 3.27, 6.313], [4.989, 9.603, 8.306], [4.244, 0.692, 11.183], [9.394, 0.018, 7.506], [8.247, 1.654, 10.528], [4.556, 3.399, 9.946], [2.123, 1.965, 6.168], [3.319, 6.225, 13.182], [8.388, 10.423, 12.355], [5.912, 3.472, 10.82], [6.756, 10.362, 6.59], [8.835, 9.25, 5.322], [3.908, 6.986, 11.893], [6.342, 7.535, 12.784], [10.26, 2.956, 8.963], [2.582, 0.539, 6.755], [6.294, 7.138, 6.812], [3.343, 9.959, 10.538], [7.734, 7.048, 6.132], [6.205, 5.984, 10.694], [8.312, 4.253, 10.277], [6.984, 4.626, 11.159], [4.428, 0.441, 15.336], [2.077, 5.352, 12.649], [1.279, 0.997, 10.536], [10.331, 5.324, 7.744], [4.248, 1.825, 10.017], [0.918, 4.93, 10.258], [8.706, 2.843, 9.532], [4.547, 5.508, 13.928], [3.7, 4.014, 6.064], [6.152, 8.878, 9.208], [7.995, 7.87, 17.157], [1.831, 7.281, 22.171], [5.328, 0.598, 23.699], [0.08, 0.911, 21.873], [5.327, 3.405, 23.637], [4.721, 3.045, 16.291], [8.831, 2.031, 22.166], [7.252, 1.07, 18.837], [2.586, 7.247, 14.279], [1.828, 0.598, 23.694], [3.572, 1.213, 19.581], [5.576, 8.339, 15.277], [5.332, 8.658, 23.645], [5.332, 7.282, 22.176], [7.834, 9.699, 18.957], [0.012, 8.261, 15.619], [3.581, 9.947, 23.271], [1.966, 7.32, 19.874], [0.082, 9.949, 23.269], [1.52, 1.952, 15.203], [3.58, 0.912, 21.879], [8.831, 5.846, 23.696], [5.326, 5.844, 23.699], [7.084, 8.69, 21.694], [1.943, 8.687, 18.283], [0.08, 6.164, 21.877], [9.287, 9.436, 16.959], [5.242, 7.073, 20.042], [1.829, 5.845, 23.692], [3.58, 6.165, 21.876], [1.827, 3.405, 23.632], [7.08, 6.166, 21.884], [5.481, 8.684, 17.96], [3.574, 3.435, 21.682], [0.078, 4.694, 23.261], [5.76, 0.65, 17.297], [0.08, 8.685, 21.691], [3.055, 1.798, 17.686], [0.236, 3.346, 19.589], [3.576, 4.695, 23.263], [5.329, 2.031, 22.17], [8.647, 2.26, 19.949], [3.098, 8.904, 16.568], [7.082, 9.948, 23.275], [5.49, 1.549, 19.994], [1.829, 2.03, 22.163], [7.006, 7.845, 19.109], [1.834, 8.656, 23.64], [8.829, 3.407, 23.635], [0.075, 3.436, 21.678], [8.524, 2.137, 15.568], [5.412, 4.497, 17.416], [10.491, 6.524, 19.342], [1.745, 6.846, 17.259], [7.078, 3.439, 21.684], [7.08, 0.916, 21.885], [8.832, 8.657, 23.648], [10.459, 8.489, 18.432], [6.365, 5.58, 16.035], [7.078, 4.696, 23.268], [7.376, 4.137, 19.726], [3.684, 5.732, 19.669], [8.746, 7.245, 20.068], [8.835, 0.599, 23.696], [6.487, 6.039, 14.008], [1.782, 2.03, 20.059], [1.488, 4.866, 19.52], [7.153, 5.746, 18.339], [0.263, 2.747, 17.589], [3.589, 8.689, 21.689], [8.569, 4.093, 16.178], [8.832, 7.284, 22.176], [0.88, 10.422, 17.195], [8.378, 6.527, 14.911], [9.82, 6.016, 17.503], [0.542, 5.488, 15.107], [8.277, 5.864, 16.551], [8.612, 0.912, 17.247], [6.923, 3.068, 18.118], [3.134, 9.929, 19.217], [1.251, 6.97, 15.529], [4.833, 9.374, 16.422], [9.304, 4.767, 19.691], [9.216, 0.025, 14.985], [3.918, 5.71, 17.763], [6.686, 1.88, 15.109], [5.214, 4.393, 19.57], [1.465, 1.611, 16.868]]}, "structure_after_r2SCAN": {"cell_angstrom": [10.5, 10.5, 29.0], "elements": "O O O O O Si O Si O O O O Si O Si O Si O Si O O O O Si O Si Si Si O Si O O O Si O Si Si O Si Si O O Si O O Si O Si O O O O O O O Si Si O O O O Si O O O O O O Si O O Si O Hf O O O O Hf Hf O O Hf O O Hf O O Hf O Hf O O O O O Hf O Hf O O O O O O O Hf O O O Hf Hf Hf O O Hf O Hf Hf O O O Hf Hf Hf O O O O O O Hf Hf Hf O O Hf O O O O O O Hf O O O O W O O O W W O O O O O W", "tags": "0001011101010110011000000001011011100000001011011100110001011111101111011222212112112211212122221211222212212112211212122211112221121112111112121111111111111111", "positions_angstrom": [[1.98, 3.914, 8.061], [7.871, 2.614, 8.179], [5.545, 5.747, 6.683], [5.359, 8.408, 10.507], [4.013, 0.08, 6.103], [1.604, 1.384, 12.07], [3.345, 4.108, 10.709], [1.903, 4.299, 11.408], [9.98, 6.447, 5.301], [9.181, 2.064, 13.816], [4.756, 4.007, 8.45], [5.846, 0.476, 11.584], [0.583, 4.335, 8.79], [7.356, 9.791, 9.815], [5.488, 7.187, 11.488], [0.914, 9.46, 9.04], [7.845, 2.907, 6.564], [1.301, 2.971, 12.119], [2.092, 10.448, 9.61], [8.814, 4.104, 6.042], [8.344, 1.584, 5.728], [6.611, 7.559, 8.36], [1.002, 4.284, 5.647], [5.262, 9.753, 6.719], [1.362, 9.98, 6.526], [8.335, 0.04, 6.251], [10.143, 5.045, 6.141], [9.499, 0.507, 13.438], [5.351, 8.254, 6.095], [5.441, 1.375, 16.029], [0.554, 0.471, 12.934], [2.798, 0.661, 8.354], [7.222, 4.767, 12.783], [7.438, 0.334, 11.09], [3.219, 1.157, 12.376], [9.176, 7.733, 5.939], [5.084, 4.227, 6.881], [10.095, 8.07, 7.236], [2.203, 3.553, 6.473], [0.196, 9.522, 7.592], [6.27, 3.27, 6.313], [4.989, 9.603, 8.306], [4.259, 0.68, 11.174], [9.394, 0.018, 7.506], [8.257, 1.629, 10.525], [4.564, 3.384, 9.939], [2.123, 1.965, 6.168], [3.344, 6.164, 13.188], [8.395, 10.402, 12.371], [5.899, 3.49, 10.842], [6.756, 10.362, 6.59], [8.835, 9.25, 5.322], [3.94, 6.939, 11.915], [6.343, 7.511, 12.813], [10.26, 2.956, 8.963], [2.582, 0.539, 6.755], [6.294, 7.138, 6.812], [3.346, 9.952, 10.534], [7.734, 7.048, 6.132], [6.257, 5.995, 10.694], [8.316, 4.223, 10.317], [6.988, 4.624, 11.185], [4.572, 0.18, 15.345], [2.099, 5.312, 12.647], [1.298, 1.001, 10.529], [10.331, 5.324, 7.744], [4.295, 1.801, 10.0], [0.914, 4.918, 10.267], [8.708, 2.831, 9.534], [4.558, 5.45, 13.958], [3.7, 4.014, 6.064], [6.142, 8.867, 9.212], [8.037, 7.662, 17.247], [1.85, 6.968, 22.245], [5.347, 0.284, 23.772], [0.099, 0.598, 21.946], [5.346, 3.092, 23.71], [4.78, 2.793, 16.364], [8.85, 1.717, 22.24], [7.288, 0.805, 18.913], [2.613, 7.165, 14.315], [1.847, 0.285, 23.768], [3.593, 0.946, 19.664], [5.588, 8.017, 15.336], [5.351, 8.345, 23.718], [5.35, 6.969, 22.249], [7.82, 9.45, 19.129], [0.015, 8.091, 15.652], [3.6, 9.633, 23.344], [1.991, 7.047, 19.929], [0.101, 9.635, 23.342], [1.614, 1.662, 15.288], [3.599, 0.599, 21.952], [8.85, 5.532, 23.77], [5.344, 5.531, 23.772], [7.103, 8.377, 21.767], [1.971, 8.439, 18.36], [0.099, 5.851, 21.95], [9.352, 9.191, 17.011], [5.264, 6.807, 20.115], [1.848, 5.531, 23.766], [3.599, 5.852, 21.95], [1.846, 3.092, 23.705], [7.098, 5.852, 21.957], [5.526, 8.434, 18.004], [3.592, 3.121, 21.755], [0.096, 4.381, 23.334], [5.803, 0.392, 17.362], [0.099, 8.372, 21.764], [3.123, 1.546, 17.771], [0.259, 3.074, 19.656], [3.595, 4.382, 23.336], [5.348, 1.717, 22.243], [8.672, 1.983, 20.029], [3.145, 8.757, 16.656], [7.1, 9.635, 23.348], [5.512, 1.276, 20.072], [1.848, 1.716, 22.236], [7.027, 7.601, 19.207], [1.852, 8.343, 23.714], [8.848, 3.093, 23.709], [0.094, 3.123, 21.752], [8.628, 1.931, 15.671], [5.462, 4.268, 17.471], [10.503, 6.263, 19.404], [1.802, 6.661, 17.255], [7.097, 3.126, 21.757], [7.099, 0.602, 21.958], [8.851, 8.344, 23.722], [10.489, 8.235, 18.508], [6.401, 5.373, 16.089], [7.097, 4.382, 23.341], [7.404, 3.878, 19.802], [3.705, 5.454, 19.727], [8.766, 6.963, 20.144], [8.854, 0.286, 23.769], [6.474, 6.04, 14.072], [1.79, 1.744, 20.135], [1.516, 4.583, 19.578], [7.182, 5.496, 18.415], [0.303, 2.484, 17.642], [3.608, 8.375, 21.762], [8.624, 3.905, 16.261], [8.85, 6.971, 22.25], [0.919, 10.173, 17.302], [8.417, 6.357, 14.982], [9.848, 5.805, 17.572], [0.594, 5.324, 15.111], [8.302, 5.661, 16.608], [8.648, 0.626, 17.332], [6.969, 2.825, 18.192], [3.158, 9.662, 19.332], [1.276, 6.814, 15.538], [4.894, 9.125, 16.464], [9.341, 4.492, 19.769], [9.307, -0.098, 14.997], [3.943, 5.445, 17.828], [6.792, 1.673, 15.229], [5.235, 4.13, 19.634], [1.532, 1.346, 16.954]]}, "run_times": ["melt and quench of 2 cells with the learned potential PET-MAD, 64 runs (160 atoms): 2,167 to 4,503 s each on 4 vCPUs (AMD EPYC, Intel Xeon).", "r²SCAN relaxation, 128 runs (160 atoms): 120 to 863 s each on 16 vCPUs (AMD EPYC, Intel Xeon).", "HSE06 single point, 4 runs (160 atoms): 440 to 1,287 s each on 16 vCPUs (AMD EPYC, Intel Xeon)."]}